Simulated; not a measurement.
{"material": "amorphous P₀.₉Mg₀.₁O₂.₃₅ on GaN", "family": "amorphous insulators on GaN and silicon carbide", "design": {"channel": "GaN", "host": "P", "guest": "Mg", "share": 0.1, "nitrogen": 0}, "what": "one periodic stack of amorphous P₀.₉Mg₀.₁O₂.₃₅ and GaN(0001), with two interfaces", "formula": "Ga120Mg3H18N120O87P30", "method": "Quenched from the melt with the learned potential PET-MAD, and partly relaxed in r²SCAN with the channel's inner planes held. The barriers use this stack's line-up, HSE06 edges for the channel, and dielectric-dependent PBE0 edges for the vibrating glass. The channel is two mirrored halves, whose backs are capped with hydrogen and face each other across a gap.", "check_against_measurements": {"summary": "Barriers for holes were compared with 18 photoemission values from three groups, mostly of simple oxides on GaN. A change of insulator within one group's values was 0.63 eV off, against 1.03 eV for predicting no change, but among the metal oxides alone it was hardly better than predicting no change. Barriers for electrons failed the same check (1.6 eV off, no better than no change), and oxynitrides, the interface's own dipole and the other properties are unchecked.", "properties": {"barrier for holes": {"bar": "missed, with an error in a change of 0.63 eV, where 0.5 was allowed and predicting no change gives 1.03", "least_change_taken_as_resolved": "0.65 eV"}}, "failed": {"barrier for electrons": "an error in a change of 1.63 eV, against a bar of 0.50 and 1.60 for predicting no change"}}, "known_limit": "Against 12 measured cases on GaN and SiC, ten of this method's conduction edges were within about 0.8 eV, as often high as low. MgO's was about 3 eV too low, and that of an oxide of Al and Ti 1.5 eV too high. So a change in the barrier for electrons between insulators was no better than predicting none.", "caveats": ["By our own rule, a cell is partly crystallised if its cations' strongest Bragg peak is over half a perfect crystal's. Glassy ones have 0.15 to 0.4 of it, and some lie between.", "The hybrid's gaps of these glasses can miss those of real films by about 2 eV either way. Silica's is 9.9 eV against a measured 8.9 (Afanas'ev and Stesmans, 2000), and MgO's barriers on GaN are 2.3 eV for holes and 0.1 for electrons, against a measured 1.2 and 2.8 (Supardan and colleagues, 2019)."], "quench_ps": 13.8, "partly_crystallised": false, "strongest_bragg_peak_of_the_cations": 0.313, "barriers_ev": {"electrons": 4.705, "holes": 1.217}, "r2scan_gap_at_one_k_point_ev": 0.704, "largest_force_left_ev_angstrom": 0.555, "structure_from_learned_potential": {"lattice_angstrom": [[9.567, 5.524, 0.0], [-9.567, 5.524, 0.0], [0.0, 0.0, 51.21]], "sites_fractional": [["Ga", 0.0054, 0.499, 0.5487], ["Ga", 0.1685, 0.8344, 0.5464], ["Ga", 0.0024, 0.9993, 0.5473], ["Ga", 0.1688, 0.3357, 0.5479], ["Ga", 0.3383, 0.6711, 0.5457], ["Ga", 0.3427, 0.1732, 0.5492], ["Ga", 0.5017, 0.4994, 0.5478], ["Ga", 0.6648, 0.833, 0.5476], ["Ga", 0.502, 0.9988, 0.5471], ["Ga", 0.6679, 0.337, 0.5462], ["Ga", 0.8369, 0.668, 0.5469], ["Ga", 0.833, 0.1652, 0.5477], ["N", 0.1673, 0.6664, 0.5353], ["N", 0.3359, 0.0031, 0.5361], ["N", 0.171, 0.1685, 0.537], ["N", 0.3354, 0.5011, 0.5354], ["N", 0.5035, 0.8359, 0.533], ["N", 0.5015, 0.3353, 0.5336], ["N", 0.6689, 0.6671, 0.5359], ["N", 0.835, 0.9993, 0.536], ["N", 0.6685, 0.1686, 0.5358], ["N", 0.8406, 0.5021, 0.5359], ["N", 0.0021, 0.8347, 0.5338], ["N", 0.9998, 0.331, 0.5354], ["Ga", 0.1663, 0.6663, 0.4971], ["Ga", 0.334, 0.0011, 0.4975], ["Ga", 0.1679, 0.167, 0.4979], ["Ga", 0.3339, 0.5, 0.4972], ["Ga", 0.5006, 0.8338, 0.4962], ["Ga", 0.4996, 0.3334, 0.4966], ["Ga", 0.6666, 0.6666, 0.4974], ["Ga", 0.8333, 0.9996, 0.4974], ["Ga", 0.6668, 0.1667, 0.4973], ["Ga", 0.8349, 0.5005, 0.4973], ["Ga", 0.0001, 0.8335, 0.4965], ["Ga", 0.9999, 0.3331, 0.4973], ["N", 0.0, 0.5, 0.4847], ["N", 0.1667, 0.8333, 0.4847], ["N", 0.0, 0.0, 0.4847], ["N", 0.1667, 0.3333, 0.4847], ["N", 0.3333, 0.6667, 0.4847], ["N", 0.3333, 0.1667, 0.4847], ["N", 0.5, 0.5, 0.4847], ["N", 0.6667, 0.8333, 0.4847], ["N", 0.5, 0.0, 0.4847], ["N", 0.6667, 0.3333, 0.4847], ["N", 0.8333, 0.6667, 0.4847], ["N", 0.8333, 0.1667, 0.4847], ["Ga", 0.0, 0.5, 0.4465], ["Ga", 0.1667, 0.8333, 0.4465], ["Ga", 0.0, 0.0, 0.4465], ["Ga", 0.1667, 0.3333, 0.4465], ["Ga", 0.3333, 0.6667, 0.4465], ["Ga", 0.3333, 0.1667, 0.4465], ["Ga", 0.5, 0.5, 0.4465], ["Ga", 0.6667, 0.8333, 0.4465], ["Ga", 0.5, 0.0, 0.4465], ["Ga", 0.6667, 0.3333, 0.4465], ["Ga", 0.8333, 0.6667, 0.4465], ["Ga", 0.8333, 0.1667, 0.4465], ["N", 0.1667, 0.6667, 0.434], ["N", 0.3333, 1.0, 0.434], ["N", 0.1667, 0.1667, 0.434], ["N", 0.3333, 0.5, 0.434], ["N", 0.5, 0.8333, 0.434], ["N", 0.5, 0.3333, 0.434], ["N", 0.6667, 0.6667, 0.434], ["N", 0.8333, 1.0, 0.434], ["N", 0.6667, 0.1667, 0.434], ["N", 0.8333, 0.5, 0.434], ["N", 0.0, 0.8333, 0.434], ["N", 1.0, 0.3333, 0.434], ["Ga", 0.1667, 0.6667, 0.3957], ["Ga", 0.3333, 1.0, 0.3957], ["Ga", 0.1667, 0.1667, 0.3957], ["Ga", 0.3333, 0.5, 0.3957], ["Ga", 0.5, 0.8333, 0.3957], ["Ga", 0.5, 0.3333, 0.3957], ["Ga", 0.6667, 0.6667, 0.3957], ["Ga", 0.8333, 1.0, 0.3957], ["Ga", 0.6667, 0.1667, 0.3957], ["Ga", 0.8333, 0.5, 0.3957], ["Ga", 0.0, 0.8333, 0.3957], ["Ga", 1.0, 0.3333, 0.3957], ["N", 0.0, 0.5, 0.3832], ["N", 0.1667, 0.8333, 0.3832], ["N", 0.0, 0.0, 0.3832], ["N", 0.1667, 0.3333, 0.3832], ["N", 0.3333, 0.6667, 0.3832], ["N", 0.3333, 0.1667, 0.3832], ["N", 0.5, 0.5, 0.3832], ["N", 0.6667, 0.8333, 0.3832], ["N", 0.5, 0.0, 0.3832], ["N", 0.6667, 0.3333, 0.3832], ["N", 0.8333, 0.6667, 0.3832], ["N", 0.8333, 0.1667, 0.3832], ["Ga", 0.0, 0.5, 0.345], ["Ga", 0.1667, 0.8333, 0.345], ["Ga", 0.0, 0.0, 0.345], ["Ga", 0.1667, 0.3333, 0.345], ["Ga", 0.3333, 0.6667, 0.345], ["Ga", 0.3333, 0.1667, 0.345], ["Ga", 0.5, 0.5, 0.345], ["Ga", 0.6667, 0.8333, 0.345], ["Ga", 0.5, 0.0, 0.345], ["Ga", 0.6667, 0.3333, 0.345], ["Ga", 0.8333, 0.6667, 0.345], ["Ga", 0.8333, 0.1667, 0.345], ["N", 0.1667, 0.6667, 0.3325], ["N", 0.3333, 1.0, 0.3325], ["N", 0.1667, 0.1667, 0.3325], ["N", 0.3333, 0.5, 0.3325], ["N", 0.5, 0.8333, 0.3325], ["N", 0.5, 0.3333, 0.3325], ["N", 0.6667, 0.6667, 0.3325], ["N", 0.8333, 1.0, 0.3325], ["N", 0.6667, 0.1667, 0.3325], ["N", 0.8333, 0.5, 0.3325], ["N", 0.0, 0.8333, 0.3325], ["N", 1.0, 0.3333, 0.3325], ["H", 0.3333, 1.0, 0.3126], ["H", 0.1667, 0.1667, 0.3126], ["H", 0.3333, 0.5, 0.3126], ["H", 0.5, 0.8333, 0.3126], ["H", 0.6667, 0.6667, 0.3126], ["H", 0.6667, 0.1667, 0.3126], ["H", 0.8333, 0.5, 0.3126], ["H", 0.0, 0.8333, 0.3126], ["H", 1.0, 0.3333, 0.3126], ["Ga", 0.0016, 0.4994, 0.0019], ["Ga", 0.167, 0.8313, 0.001], ["Ga", 0.0027, 0.9944, 0.9981], ["Ga", 0.161, 0.3293, 0.9988], ["Ga", 0.3392, 0.6652, 0.9985], ["Ga", 0.3444, 0.1667, 0.9982], ["Ga", 0.5008, 0.4997, 0.0008], ["Ga", 0.6666, 0.83, 0.9995], ["Ga", 0.5073, 0.0003, 0.0007], ["Ga", 0.6698, 0.3386, 0.0027], ["Ga", 0.8354, 0.6671, 0.0027], ["Ga", 0.832, 0.1683, 0.0016], ["N", 0.1726, 0.6661, 0.0116], ["N", 0.3374, 0.9979, 0.0116], ["N", 0.1717, 0.1646, 0.0091], ["N", 0.3285, 0.4944, 0.0117], ["N", 0.5014, 0.8311, 0.0128], ["N", 0.4993, 0.3341, 0.0132], ["N", 0.6677, 0.6654, 0.0135], ["N", 0.836, 0.0001, 0.0102], ["N", 0.6678, 0.17, 0.0136], ["N", 0.8376, 0.5016, 0.0139], ["N", 0.0035, 0.835, 0.0143], ["N", 0.9988, 0.3306, 0.0139], ["Ga", 0.1684, 0.6669, 0.0505], ["Ga", 0.334, 0.0, 0.0504], ["Ga", 0.1676, 0.1664, 0.0494], ["Ga", 0.3322, 0.4993, 0.0502], ["Ga", 0.4999, 0.8325, 0.0507], ["Ga", 0.4991, 0.3335, 0.0511], ["Ga", 0.6666, 0.6665, 0.0511], ["Ga", 0.8338, 0.9993, 0.0501], ["Ga", 0.6667, 0.1669, 0.0515], ["Ga", 0.8341, 0.5004, 0.0516], ["Ga", 0.0007, 0.8341, 0.0514], ["Ga", 0.0002, 0.333, 0.0514], ["N", 0.0, 0.5, 0.0632], ["N", 0.1667, 0.8333, 0.0632], ["N", 0.0, 0.0, 0.0632], ["N", 0.1667, 0.3333, 0.0632], ["N", 0.3333, 0.6667, 0.0632], ["N", 0.3333, 0.1667, 0.0632], ["N", 0.5, 0.5, 0.0632], ["N", 0.6667, 0.8333, 0.0632], ["N", 0.5, 0.0, 0.0632], ["N", 0.6667, 0.3333, 0.0632], ["N", 0.8333, 0.6667, 0.0632], ["N", 0.8333, 0.1667, 0.0632], ["Ga", 0.0, 0.5, 0.1014], ["Ga", 0.1667, 0.8333, 0.1014], ["Ga", 0.0, 0.0, 0.1014], ["Ga", 0.1667, 0.3333, 0.1014], ["Ga", 0.3333, 0.6667, 0.1014], ["Ga", 0.3333, 0.1667, 0.1014], ["Ga", 0.5, 0.5, 0.1014], ["Ga", 0.6667, 0.8333, 0.1014], ["Ga", 0.5, 0.0, 0.1014], ["Ga", 0.6667, 0.3333, 0.1014], ["Ga", 0.8333, 0.6667, 0.1014], ["Ga", 0.8333, 0.1667, 0.1014], ["N", 0.1667, 0.6667, 0.1139], ["N", 0.3333, 1.0, 0.1139], ["N", 0.1667, 0.1667, 0.1139], ["N", 0.3333, 0.5, 0.1139], ["N", 0.5, 0.8333, 0.1139], ["N", 0.5, 0.3333, 0.1139], ["N", 0.6667, 0.6667, 0.1139], ["N", 0.8333, 1.0, 0.1139], ["N", 0.6667, 0.1667, 0.1139], ["N", 0.8333, 0.5, 0.1139], ["N", 0.0, 0.8333, 0.1139], ["N", 1.0, 0.3333, 0.1139], ["Ga", 0.1667, 0.6667, 0.1521], ["Ga", 0.3333, 1.0, 0.1521], ["Ga", 0.1667, 0.1667, 0.1521], ["Ga", 0.3333, 0.5, 0.1521], ["Ga", 0.5, 0.8333, 0.1521], ["Ga", 0.5, 0.3333, 0.1521], ["Ga", 0.6667, 0.6667, 0.1521], ["Ga", 0.8333, 1.0, 0.1521], ["Ga", 0.6667, 0.1667, 0.1521], ["Ga", 0.8333, 0.5, 0.1521], ["Ga", 0.0, 0.8333, 0.1521], ["Ga", 1.0, 0.3333, 0.1521], ["N", 0.0, 0.5, 0.1646], ["N", 0.1667, 0.8333, 0.1646], ["N", 0.0, 0.0, 0.1646], ["N", 0.1667, 0.3333, 0.1646], ["N", 0.3333, 0.6667, 0.1646], ["N", 0.3333, 0.1667, 0.1646], ["N", 0.5, 0.5, 0.1646], ["N", 0.6667, 0.8333, 0.1646], ["N", 0.5, 0.0, 0.1646], ["N", 0.6667, 0.3333, 0.1646], ["N", 0.8333, 0.6667, 0.1646], ["N", 0.8333, 0.1667, 0.1646], ["Ga", 0.0, 0.5, 0.2029], ["Ga", 0.1667, 0.8333, 0.2029], ["Ga", 0.0, 0.0, 0.2029], ["Ga", 0.1667, 0.3333, 0.2029], ["Ga", 0.3333, 0.6667, 0.2029], ["Ga", 0.3333, 0.1667, 0.2029], ["Ga", 0.5, 0.5, 0.2029], ["Ga", 0.6667, 0.8333, 0.2029], ["Ga", 0.5, 0.0, 0.2029], ["Ga", 0.6667, 0.3333, 0.2029], ["Ga", 0.8333, 0.6667, 0.2029], ["Ga", 0.8333, 0.1667, 0.2029], ["N", 0.1667, 0.6667, 0.2154], ["N", 0.3333, 1.0, 0.2154], ["N", 0.1667, 0.1667, 0.2154], ["N", 0.3333, 0.5, 0.2154], ["N", 0.5, 0.8333, 0.2154], ["N", 0.5, 0.3333, 0.2154], ["N", 0.6667, 0.6667, 0.2154], ["N", 0.8333, 1.0, 0.2154], ["N", 0.6667, 0.1667, 0.2154], ["N", 0.8333, 0.5, 0.2154], ["N", 0.0, 0.8333, 0.2154], ["N", 1.0, 0.3333, 0.2154], ["H", 0.3333, 1.0, 0.2353], ["H", 0.1667, 0.1667, 0.2353], ["H", 0.3333, 0.5, 0.2353], ["H", 0.5, 0.8333, 0.2353], ["H", 0.6667, 0.6667, 0.2353], ["H", 0.6667, 0.1667, 0.2353], ["H", 0.8333, 0.5, 0.2353], ["H", 0.0, 0.8333, 0.2353], ["H", 1.0, 0.3333, 0.2353], ["O", 0.4209, 0.1625, 0.965], ["P", 0.5138, 0.6577, 0.9539], ["O", 0.0044, 0.9664, 0.5835], ["O", 0.4608, 0.9036, 0.7066], ["O", 0.5472, 0.3626, 0.6229], ["O", 0.87, 0.1462, 0.6762], ["O", 0.7359, 0.2472, 0.6174], ["O", 0.6666, 0.3653, 0.9673], ["O", 0.1475, 0.3007, 0.7179], ["O", 0.6913, 0.4752, 0.8604], ["O", 0.7834, 0.187, 0.7756], ["O", 0.5907, 0.006, 0.9685], ["P", 0.119, 0.8451, 0.8081], ["P", 0.9859, 0.3437, 0.9529], ["O", 0.988, 0.7816, 0.9258], ["O", 0.8335, 0.9126, 0.6617], ["O", 0.6879, 0.6677, 0.8882], ["O", 0.9983, 0.4731, 0.9662], ["P", 0.1045, 0.4218, 0.6015], ["P", 0.7682, 0.6204, 0.8679], ["O", 0.9386, 0.3351, 0.7111], ["P", 0.5202, 0.8244, 0.6888], ["O", 0.3586, 0.0344, 0.7281], ["P", 0.0104, 0.7181, 0.6411], ["O", 0.3858, 0.6684, 0.963], ["O", 0.0056, 0.7935, 0.6682], ["P", 0.1149, 0.2278, 0.7463], ["P", 0.667, 0.1978, 0.7565], ["Mg", 0.3326, 0.0513, 0.7666], ["O", 0.7897, 0.0597, 0.63], ["O", 0.1612, 0.3491, 0.5838], ["O", 0.9768, 0.9927, 0.8509], ["P", 0.9117, 0.3003, 0.6805], ["O", 0.9574, 0.4421, 0.7786], ["O", 0.009, 0.8326, 0.6223], ["O", 0.055, 0.9395, 0.7069], ["O", 0.6245, 0.9576, 0.6682], ["O", 0.0856, 0.3005, 0.9646], ["O", 0.2046, 0.5164, 0.6212], ["P", 0.0665, 0.8131, 0.6956], ["O", 0.0655, 0.6165, 0.9118], ["O", 0.2101, 0.833, 0.6972], ["O", 0.9638, 0.6835, 0.712], ["O", 0.8062, 0.5136, 0.9227], ["Mg", 0.3088, 0.6939, 0.6393], ["O", 0.9144, 0.6745, 0.8833], ["O", 0.5018, 0.5221, 0.9649], ["O", 0.0277, 0.4802, 0.5849], ["O", 0.4997, 0.4718, 0.5834], ["O", 0.8689, 0.8069, 0.7392], ["P", 0.998, 0.8102, 0.9557], ["P", 0.3756, 0.3034, 0.9099], ["O", 0.9756, 0.3507, 0.9238], ["P", 0.5512, 0.2646, 0.949], ["O", 0.8774, 0.5844, 0.6386], ["O", 0.8729, 0.7008, 0.5828], ["P", 0.0975, 0.49, 0.9023], ["P", 0.3811, 0.9865, 0.7025], ["O", 0.6134, 0.1788, 0.935], ["O", 0.4809, 0.8223, 0.6215], ["O", 0.9988, 0.9465, 0.9626], ["O", 0.8301, 0.3521, 0.6671], ["P", 0.4941, 0.8308, 0.5926], ["O", 0.0816, 0.3846, 0.6767], ["P", 0.9316, 0.6286, 0.9115], ["O", 0.8281, 0.141, 0.5839], ["P", 0.9687, 0.8728, 0.8379], ["O", 0.193, 0.5541, 0.7174], ["P", 0.8269, 0.1889, 0.6115], ["P", 0.7743, 0.0027, 0.659], ["O", 0.6785, 0.156, 0.73], ["P", 0.1083, 0.4134, 0.7079], ["P", 0.5218, 0.3518, 0.594], ["O", 0.6235, 0.8226, 0.5827], ["O", 0.401, 0.7228, 0.6723], ["O", 0.7007, 0.5564, 0.7231], ["O", 0.648, 0.7849, 0.9644], ["O", 0.3945, 0.2106, 0.5843], ["O", 0.9898, 0.2645, 0.8076], ["O", 0.8997, 0.6136, 0.7571], ["O", 0.8697, 0.6837, 0.9675], ["O", 0.2783, 0.2994, 0.9299], ["O", 0.249, 0.9772, 0.8003], ["P", 0.0177, 0.9406, 0.7374], ["O", 0.2356, 0.232, 0.7584], ["O", 0.507, 0.9698, 0.5823], ["O", 0.4542, 0.4525, 0.8946], ["O", 0.469, 0.677, 0.8764], ["O", 0.5335, 0.6624, 0.9241], ["O", 0.7318, 0.3667, 0.7574], ["O", 0.1382, 0.8343, 0.5824], ["O", 0.8267, 0.7292, 0.8448], ["O", 0.5347, 0.1357, 0.7717], ["O", 0.136, 0.8212, 0.9653], ["P", 0.6811, 0.0913, 0.9454], ["O", 0.9939, 0.0685, 0.7389], ["O", 0.9841, 0.2961, 0.6192], ["O", 0.6575, 0.3687, 0.5808], ["O", 0.8287, 0.2117, 0.963], ["O", 0.0304, 0.2901, 0.7583], ["O", 0.0915, 0.7128, 0.7964], ["O", 0.122, 0.9395, 0.7544], ["O", 0.2327, 0.5282, 0.9139], ["O", 0.7235, 0.0287, 0.9254], ["O", 0.1466, 0.7237, 0.6403], ["Mg", 0.7233, 0.3893, 0.6375], ["O", 0.6076, 0.7885, 0.7044], ["P", 0.8355, 0.4813, 0.7771], ["P", 0.524, 0.6134, 0.8937], ["P", 0.8384, 0.6501, 0.7329], ["O", 0.783, 0.5029, 0.8013], ["O", 0.0971, 0.8423, 0.84], ["O", 0.9797, 0.8687, 0.8066], ["O", 0.3589, 0.706, 0.5807], ["P", 0.9373, 0.2911, 0.784], ["O", 0.523, 0.3378, 0.9272], ["P", 0.0056, 0.8336, 0.5916], ["O", 0.3498, 0.1922, 0.8915], ["O", 0.4088, 0.0634, 0.678], ["O", 0.036, 0.4382, 0.8768]]}, "structure_after_r2scan": {"lattice_angstrom": [[9.567, 5.524, 0.0], [-9.567, 5.524, 0.0], [0.0, 0.0, 51.21]], "sites_fractional": [["Ga", 0.0018, 0.4969, 0.5491], ["Ga", 0.1653, 0.8333, 0.5467], ["Ga", 0.9998, 0.9992, 0.5472], ["Ga", 0.1653, 0.3341, 0.5479], ["Ga", 0.3346, 0.6693, 0.5454], ["Ga", 0.3378, 0.1711, 0.5485], ["Ga", 0.4977, 0.4982, 0.5474], ["Ga", 0.6606, 0.8316, 0.5484], ["Ga", 0.4983, 0.9974, 0.5475], ["Ga", 0.6635, 0.3357, 0.5469], ["Ga", 0.8343, 0.668, 0.5472], ["Ga", 0.8287, 0.1647, 0.5488], ["N", 0.1634, 0.665, 0.5354], ["N", 0.3325, 0.0014, 0.536], ["N", 0.1676, 0.1677, 0.5365], ["N", 0.3315, 0.4994, 0.5352], ["N", 0.5007, 0.835, 0.5331], ["N", 0.4987, 0.3344, 0.5334], ["N", 0.6661, 0.6669, 0.5362], ["N", 0.8313, 0.9991, 0.5366], ["N", 0.6648, 0.1676, 0.536], ["N", 0.8369, 0.501, 0.5364], ["N", 0.9994, 0.8341, 0.5338], ["N", 0.9958, 0.329, 0.5356], ["Ga", 0.1656, 0.6662, 0.4972], ["Ga", 0.3336, 0.0007, 0.4975], ["Ga", 0.1674, 0.1671, 0.4977], ["Ga", 0.3333, 0.4996, 0.4971], ["Ga", 0.5006, 0.834, 0.4963], ["Ga", 0.4996, 0.3333, 0.4965], ["Ga", 0.6665, 0.6669, 0.4976], ["Ga", 0.8327, 0.9998, 0.4978], ["Ga", 0.6664, 0.1667, 0.4975], ["Ga", 0.8344, 0.5003, 0.4976], ["Ga", 0.9999, 0.8334, 0.4965], ["Ga", 0.9992, 0.3326, 0.4975], ["N", 0.0, 0.5, 0.4847], ["N", 0.1667, 0.8333, 0.4847], ["N", 0.0, 0.0, 0.4847], ["N", 0.1667, 0.3333, 0.4847], ["N", 0.3333, 0.6667, 0.4847], ["N", 0.3333, 0.1667, 0.4847], ["N", 0.5, 0.5, 0.4847], ["N", 0.6667, 0.8333, 0.4847], ["N", 0.5, 0.0, 0.4847], ["N", 0.6667, 0.3333, 0.4847], ["N", 0.8333, 0.6667, 0.4847], ["N", 0.8333, 0.1667, 0.4847], ["Ga", 0.0, 0.5, 0.4465], ["Ga", 0.1667, 0.8333, 0.4465], ["Ga", 0.0, 0.0, 0.4465], ["Ga", 0.1667, 0.3333, 0.4465], ["Ga", 0.3333, 0.6667, 0.4465], ["Ga", 0.3333, 0.1667, 0.4465], ["Ga", 0.5, 0.5, 0.4465], ["Ga", 0.6667, 0.8333, 0.4465], ["Ga", 0.5, 0.0, 0.4465], ["Ga", 0.6667, 0.3333, 0.4465], ["Ga", 0.8333, 0.6667, 0.4465], ["Ga", 0.8333, 0.1667, 0.4465], ["N", 0.1667, 0.6667, 0.434], ["N", 0.3333, 1.0, 0.434], ["N", 0.1667, 0.1667, 0.434], ["N", 0.3333, 0.5, 0.434], ["N", 0.5, 0.8333, 0.434], ["N", 0.5, 0.3333, 0.434], ["N", 0.6667, 0.6667, 0.434], ["N", 0.8333, 1.0, 0.434], ["N", 0.6667, 0.1667, 0.434], ["N", 0.8333, 0.5, 0.434], ["N", 0.0, 0.8333, 0.434], ["N", 1.0, 0.3333, 0.434], ["Ga", 0.1667, 0.6667, 0.3957], ["Ga", 0.3333, 1.0, 0.3957], ["Ga", 0.1667, 0.1667, 0.3957], ["Ga", 0.3333, 0.5, 0.3957], ["Ga", 0.5, 0.8333, 0.3957], ["Ga", 0.5, 0.3333, 0.3957], ["Ga", 0.6667, 0.6667, 0.3957], ["Ga", 0.8333, 1.0, 0.3957], ["Ga", 0.6667, 0.1667, 0.3957], ["Ga", 0.8333, 0.5, 0.3957], ["Ga", 0.0, 0.8333, 0.3957], ["Ga", 1.0, 0.3333, 0.3957], ["N", 0.0, 0.5, 0.3832], ["N", 0.1667, 0.8333, 0.3832], ["N", 0.0, 0.0, 0.3832], ["N", 0.1667, 0.3333, 0.3832], ["N", 0.3333, 0.6667, 0.3832], ["N", 0.3333, 0.1667, 0.3832], ["N", 0.5, 0.5, 0.3832], ["N", 0.6667, 0.8333, 0.3832], ["N", 0.5, 0.0, 0.3832], ["N", 0.6667, 0.3333, 0.3832], ["N", 0.8333, 0.6667, 0.3832], ["N", 0.8333, 0.1667, 0.3832], ["Ga", 0.0, 0.5, 0.345], ["Ga", 0.1667, 0.8333, 0.345], ["Ga", 0.0, 0.0, 0.345], ["Ga", 0.1667, 0.3333, 0.345], ["Ga", 0.3333, 0.6667, 0.345], ["Ga", 0.3333, 0.1667, 0.345], ["Ga", 0.5, 0.5, 0.345], ["Ga", 0.6667, 0.8333, 0.345], ["Ga", 0.5, 0.0, 0.345], ["Ga", 0.6667, 0.3333, 0.345], ["Ga", 0.8333, 0.6667, 0.345], ["Ga", 0.8333, 0.1667, 0.345], ["N", 0.1667, 0.6667, 0.3325], ["N", 0.3333, 1.0, 0.3325], ["N", 0.1667, 0.1667, 0.3325], ["N", 0.3333, 0.5, 0.3325], ["N", 0.5, 0.8333, 0.3325], ["N", 0.5, 0.3333, 0.3325], ["N", 0.6667, 0.6667, 0.3325], ["N", 0.8333, 1.0, 0.3325], ["N", 0.6667, 0.1667, 0.3325], ["N", 0.8333, 0.5, 0.3325], ["N", 0.0, 0.8333, 0.3325], ["N", 1.0, 0.3333, 0.3325], ["H", 0.3333, 1.0, 0.3126], ["H", 0.1667, 0.1667, 0.3126], ["H", 0.3333, 0.5, 0.3126], ["H", 0.5, 0.8333, 0.3126], ["H", 0.6667, 0.6667, 0.3126], ["H", 0.6667, 0.1667, 0.3126], ["H", 0.8333, 0.5, 0.3126], ["H", 0.0, 0.8333, 0.3126], ["H", 1.0, 0.3333, 0.3126], ["Ga", 0.0016, 0.5006, 0.0018], ["Ga", 0.1661, 0.8329, 0.0006], ["Ga", 0.0029, 0.9962, 0.998], ["Ga", 0.1653, 0.3311, 0.9971], ["Ga", 0.3402, 0.6692, 0.9995], ["Ga", 0.3433, 0.1703, 0.9958], ["Ga", 0.5014, 0.5025, 0.9993], ["Ga", 0.6673, 0.8346, 0.0003], ["Ga", 0.5063, 0.0054, 0.9997], ["Ga", 0.6697, 0.3397, 0.0023], ["Ga", 0.8342, 0.669, 0.0027], ["Ga", 0.8333, 0.1704, 0.0019], ["N", 0.1718, 0.6677, 0.0117], ["N", 0.335, 0.9998, 0.0115], ["N", 0.1712, 0.166, 0.009], ["N", 0.3301, 0.4963, 0.0114], ["N", 0.5023, 0.8368, 0.0132], ["N", 0.4988, 0.3361, 0.0121], ["N", 0.6669, 0.6676, 0.0136], ["N", 0.8378, 0.0029, 0.0108], ["N", 0.6687, 0.172, 0.0136], ["N", 0.8371, 0.5032, 0.0138], ["N", 0.0029, 0.8363, 0.0143], ["N", 0.0018, 0.3327, 0.0135], ["Ga", 0.1682, 0.6674, 0.0504], ["Ga", 0.3337, 0.0004, 0.0499], ["Ga", 0.1679, 0.1667, 0.0489], ["Ga", 0.3323, 0.4989, 0.0498], ["Ga", 0.5001, 0.8338, 0.0507], ["Ga", 0.4984, 0.3335, 0.0503], ["Ga", 0.6661, 0.6664, 0.051], ["Ga", 0.8343, 0.9998, 0.0501], ["Ga", 0.6664, 0.1669, 0.0512], ["Ga", 0.8339, 0.5005, 0.0514], ["Ga", 0.0007, 0.8343, 0.0513], ["Ga", 0.0009, 0.3333, 0.051], ["N", 0.0, 0.5, 0.0632], ["N", 0.1667, 0.8333, 0.0632], ["N", 0.0, 0.0, 0.0632], ["N", 0.1667, 0.3333, 0.0632], ["N", 0.3333, 0.6667, 0.0632], ["N", 0.3333, 0.1667, 0.0632], ["N", 0.5, 0.5, 0.0632], ["N", 0.6667, 0.8333, 0.0632], ["N", 0.5, 0.0, 0.0632], ["N", 0.6667, 0.3333, 0.0632], ["N", 0.8333, 0.6667, 0.0632], ["N", 0.8333, 0.1667, 0.0632], ["Ga", 0.0, 0.5, 0.1014], ["Ga", 0.1667, 0.8333, 0.1014], ["Ga", 0.0, 0.0, 0.1014], ["Ga", 0.1667, 0.3333, 0.1014], ["Ga", 0.3333, 0.6667, 0.1014], ["Ga", 0.3333, 0.1667, 0.1014], ["Ga", 0.5, 0.5, 0.1014], ["Ga", 0.6667, 0.8333, 0.1014], ["Ga", 0.5, 0.0, 0.1014], ["Ga", 0.6667, 0.3333, 0.1014], ["Ga", 0.8333, 0.6667, 0.1014], ["Ga", 0.8333, 0.1667, 0.1014], ["N", 0.1667, 0.6667, 0.1139], ["N", 0.3333, 1.0, 0.1139], ["N", 0.1667, 0.1667, 0.1139], ["N", 0.3333, 0.5, 0.1139], ["N", 0.5, 0.8333, 0.1139], ["N", 0.5, 0.3333, 0.1139], ["N", 0.6667, 0.6667, 0.1139], ["N", 0.8333, 1.0, 0.1139], ["N", 0.6667, 0.1667, 0.1139], ["N", 0.8333, 0.5, 0.1139], ["N", 0.0, 0.8333, 0.1139], ["N", 1.0, 0.3333, 0.1139], ["Ga", 0.1667, 0.6667, 0.1521], ["Ga", 0.3333, 1.0, 0.1521], ["Ga", 0.1667, 0.1667, 0.1521], ["Ga", 0.3333, 0.5, 0.1521], ["Ga", 0.5, 0.8333, 0.1521], ["Ga", 0.5, 0.3333, 0.1521], ["Ga", 0.6667, 0.6667, 0.1521], ["Ga", 0.8333, 1.0, 0.1521], ["Ga", 0.6667, 0.1667, 0.1521], ["Ga", 0.8333, 0.5, 0.1521], ["Ga", 0.0, 0.8333, 0.1521], ["Ga", 1.0, 0.3333, 0.1521], ["N", 0.0, 0.5, 0.1646], ["N", 0.1667, 0.8333, 0.1646], ["N", 0.0, 0.0, 0.1646], ["N", 0.1667, 0.3333, 0.1646], ["N", 0.3333, 0.6667, 0.1646], ["N", 0.3333, 0.1667, 0.1646], ["N", 0.5, 0.5, 0.1646], ["N", 0.6667, 0.8333, 0.1646], ["N", 0.5, 0.0, 0.1646], ["N", 0.6667, 0.3333, 0.1646], ["N", 0.8333, 0.6667, 0.1646], ["N", 0.8333, 0.1667, 0.1646], ["Ga", 0.0, 0.5, 0.2029], ["Ga", 0.1667, 0.8333, 0.2029], ["Ga", 0.0, 0.0, 0.2029], ["Ga", 0.1667, 0.3333, 0.2029], ["Ga", 0.3333, 0.6667, 0.2029], ["Ga", 0.3333, 0.1667, 0.2029], ["Ga", 0.5, 0.5, 0.2029], ["Ga", 0.6667, 0.8333, 0.2029], ["Ga", 0.5, 0.0, 0.2029], ["Ga", 0.6667, 0.3333, 0.2029], ["Ga", 0.8333, 0.6667, 0.2029], ["Ga", 0.8333, 0.1667, 0.2029], ["N", 0.1667, 0.6667, 0.2154], ["N", 0.3333, 1.0, 0.2154], ["N", 0.1667, 0.1667, 0.2154], ["N", 0.3333, 0.5, 0.2154], ["N", 0.5, 0.8333, 0.2154], ["N", 0.5, 0.3333, 0.2154], ["N", 0.6667, 0.6667, 0.2154], ["N", 0.8333, 1.0, 0.2154], ["N", 0.6667, 0.1667, 0.2154], ["N", 0.8333, 0.5, 0.2154], ["N", 0.0, 0.8333, 0.2154], ["N", 1.0, 0.3333, 0.2154], ["H", 0.3333, 1.0, 0.2353], ["H", 0.1667, 0.1667, 0.2353], ["H", 0.3333, 0.5, 0.2353], ["H", 0.5, 0.8333, 0.2353], ["H", 0.6667, 0.6667, 0.2353], ["H", 0.6667, 0.1667, 0.2353], ["H", 0.8333, 0.5, 0.2353], ["H", 0.0, 0.8333, 0.2353], ["H", 1.0, 0.3333, 0.2353], ["O", 0.4401, 0.1371, 0.9673], ["P", 0.5224, 0.678, 0.9546], ["O", 0.0036, 0.9705, 0.5833], ["O", 0.444, 0.8766, 0.7086], ["O", 0.5233, 0.3552, 0.6227], ["O", 0.79, 0.1617, 0.6772], ["O", 0.7382, 0.2642, 0.6213], ["O", 0.6685, 0.3578, 0.9667], ["O", 0.0696, 0.283, 0.7181], ["O", 0.659, 0.4428, 0.864], ["O", 0.7265, 0.1752, 0.7842], ["O", 0.6014, 0.006, 0.9688], ["P", 0.0643, 0.8335, 0.8116], ["P", 0.9834, 0.3496, 0.9526], ["O", 0.978, 0.779, 0.9256], ["O", 0.8485, 0.9699, 0.6691], ["O", 0.65, 0.6255, 0.8932], ["O", 0.9898, 0.4754, 0.9661], ["P", 0.0938, 0.412, 0.6017], ["P", 0.7296, 0.5884, 0.8712], ["O", 0.8742, 0.3401, 0.7146], ["P", 0.4966, 0.8001, 0.6887], ["O", 0.3209, 0.9739, 0.7349], ["P", 0.9954, 0.7192, 0.6414], ["O", 0.393, 0.6823, 0.9647], ["O", 0.9918, 0.7939, 0.6684], ["P", 0.0474, 0.2091, 0.7463], ["P", 0.6163, 0.1762, 0.7626], ["Mg", 0.2855, 0.0137, 0.7717], ["O", 0.7662, 0.0591, 0.6316], ["O", 0.1495, 0.3393, 0.5837], ["O", 0.9169, 0.9547, 0.8597], ["P", 0.8474, 0.3155, 0.684], ["O", 0.9109, 0.4256, 0.7815], ["O", 0.0074, 0.8409, 0.6224], ["O", 0.0514, 0.9421, 0.7077], ["O", 0.5949, 0.9322, 0.6676], ["O", 0.0885, 0.3128, 0.9635], ["O", 0.1947, 0.5071, 0.6211], ["P", 0.0687, 0.822, 0.695], ["O", 0.0535, 0.6153, 0.9112], ["O", 0.215, 0.8537, 0.6919], ["O", 0.98, 0.6913, 0.7124], ["O", 0.7989, 0.5091, 0.9259], ["Mg", 0.289, 0.6842, 0.6395], ["O", 0.8822, 0.6536, 0.8847], ["O", 0.521, 0.5456, 0.9641], ["O", 0.0184, 0.4724, 0.5851], ["O", 0.4886, 0.4685, 0.5828], ["O", 0.8506, 0.7889, 0.7363], ["P", 0.9929, 0.8108, 0.9554], ["P", 0.3469, 0.2904, 0.9263], ["O", 0.962, 0.3504, 0.9236], ["P", 0.5571, 0.2458, 0.9494], ["O", 0.8575, 0.5939, 0.6372], ["O", 0.8693, 0.7053, 0.583], ["P", 0.0951, 0.4921, 0.9044], ["P", 0.3831, 0.978, 0.7091], ["O", 0.6265, 0.1723, 0.934], ["O", 0.4628, 0.8129, 0.6217], ["O", 0.9986, 0.9495, 0.9623], ["O", 0.7734, 0.38, 0.6722], ["P", 0.4822, 0.8245, 0.5929], ["O", 0.0162, 0.3928, 0.6798], ["P", 0.9175, 0.622, 0.9127], ["O", 0.8011, 0.1437, 0.5852], ["P", 0.9137, 0.8468, 0.8433], ["O", 0.1364, 0.5425, 0.7226], ["P", 0.813, 0.1912, 0.6133], ["P", 0.7525, 0.0176, 0.6621], ["O", 0.6254, 0.1126, 0.7381], ["P", 0.044, 0.408, 0.7113], ["P", 0.5061, 0.3464, 0.5937], ["O", 0.6158, 0.8226, 0.5834], ["O", 0.3719, 0.7036, 0.6728], ["O", 0.7096, 0.5485, 0.7141], ["O", 0.6577, 0.8034, 0.9648], ["O", 0.3795, 0.2062, 0.5838], ["O", 0.9586, 0.255, 0.8087], ["O", 0.8737, 0.5875, 0.7536], ["O", 0.8633, 0.6876, 0.9677], ["O", 0.312, 0.2964, 0.9546], ["O", 0.197, 0.9664, 0.8055], ["P", 0.9908, 0.9324, 0.7369], ["O", 0.1746, 0.2339, 0.7588], ["O", 0.4905, 0.9615, 0.5826], ["O", 0.4138, 0.4399, 0.9119], ["O", 0.4272, 0.6188, 0.878], ["O", 0.5276, 0.6885, 0.9246], ["O", 0.6883, 0.3446, 0.7581], ["O", 0.1339, 0.8349, 0.5825], ["O", 0.7729, 0.6965, 0.8481], ["O", 0.4843, 0.1296, 0.7772], ["O", 0.129, 0.8179, 0.965], ["P", 0.6935, 0.0861, 0.9456], ["O", 0.947, 0.0467, 0.7368], ["O", 0.9747, 0.2862, 0.6192], ["O", 0.6432, 0.3611, 0.5815], ["O", 0.8326, 0.2115, 0.9633], ["O", 0.9425, 0.2463, 0.7585], ["O", 0.0355, 0.7079, 0.7971], ["O", 0.0889, 0.9444, 0.7569], ["O", 0.217, 0.529, 0.921], ["O", 0.7399, 0.0235, 0.9264], ["O", 0.1251, 0.7119, 0.6405], ["Mg", 0.701, 0.4008, 0.6383], ["O", 0.5865, 0.7588, 0.7019], ["P", 0.7942, 0.4687, 0.7761], ["P", 0.4919, 0.5872, 0.8992], ["P", 0.8337, 0.6385, 0.7287], ["O", 0.737, 0.5087, 0.7974], ["O", 0.0422, 0.8161, 0.8435], ["O", 0.9274, 0.8616, 0.8122], ["O", 0.3514, 0.6972, 0.5804], ["P", 0.8875, 0.2734, 0.787], ["O", 0.5031, 0.2979, 0.9277], ["P", 0.003, 0.8374, 0.5918], ["O", 0.2558, 0.1773, 0.909], ["O", 0.4443, 0.0937, 0.6907], ["O", 0.0588, 0.4468, 0.8777]]}, "definitions": "The barrier for holes is the channel's valence edge less the insulator's, and that for electrons is the insulator's conduction edge less the channel's. By our own rule, the glass's valence edge passes over one filled level for every 20 anions, which in oxides usually puts it 0.2 to 0.7 eV under the highest, and with nitrogen can put it further. Its conduction edge passes over up to as many empty levels that are spread over fewer than ten atoms.", "run_times": ["r²SCAN and HSE06 on the channel's crystal (4 atoms): 11 s on 16 vCPUs (Intel Xeon).", "melt, quench and vibrations of the glass with PET-MAD, 6 runs (111 atoms): 1,354 to 2,381 s each on 4 vCPUs (AMD EPYC, Intel Xeon).", "r²SCAN relaxation of the glass in the DFT code, 6 runs (111 atoms): 363 to 863 s each on 16 vCPUs (AMD EPYC, Intel Xeon).", "levels of the glass in the DFT code, once with HSE06 and twice with dielectric-dependent PBE0, 6 runs (111 atoms): 276 to 502 s each on 16 vCPUs (AMD EPYC, Intel Xeon).", "melt and quench of the insulator on the channel with PET-MAD, 10 runs (288 atoms): 919 to 1,738 s each on 16 vCPUs (AMD EPYC, Intel Xeon).", "r²SCAN relaxation of the stack in the DFT code, 10 runs (378 atoms): 528 to 1,301 s each on 16 vCPUs (AMD EPYC, Intel Xeon)."]}